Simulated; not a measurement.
{"formula": "Ta3Nb4Mn", "space_group": "P4/mmm", "property": "electric field gradients and quadrupole couplings", "method": {"name": "r²SCAN", "program": "dft", "known_error": "In our tests on 74 crystals, none a known magnet or with a U, 83 quadrupole couplings lay typically 10% from the measured ones, but small ones can be far off, and in four salts with nearly degenerate d orbitals Fe's Mössbauer splittings were mostly 1.6 to 3 times too large."}, "notes": ["Spin–orbit coupling is left out, which can move the gradients at and beside Ta. In our tests it moved some heavy elements' by next to nothing, and Bi's in Bi₂Se₃ by over half.", "The gradients are those of the magnetic state, whose order, uneven filling of the orbitals or slight distortion can give a site a gradient or an asymmetry that the structure's symmetry forbids. An NQR line leaves out the hyperfine field of that order, which would split it.", "The remaining notes are on the crystal's structure and ground state.", "r²SCAN can give a metal moments that are too large, or that the real one lacks, and can choose the wrong order."], "caution": "Some of these results are doubtful; see the notes after them.", "values": {"sites": null}, "structure": {"cell": {"a": 3.273, "c": 13.019}, "sites": [["Ta", "1a", 0, 0, 0], ["Ta", "2g", 0, 0, 0.2559], ["Nb", "2h", 0.5, 0.5, 0.1294], ["Nb", "2h", 0.5, 0.5, 0.3832], ["Mn", "1b", 0, 0, 0.5]], "relaxed_in": "r²SCAN", "starting_structure": "a calculated one from the Alexandria database"}, "ground_state": {"method": "r²SCAN", "program": "dft", "energy_above_hull_meV_per_atom": 69, "magnetic_order": "antiferromagnetic", "kind_of_order_is_decided_in_this_method": false}, "notes_on_the_results": {"notes": ["The gradients are for atoms at rest. Vzz is the tensor's principal value of largest size, in 10²¹ V/m², and η its asymmetry. C_Q is the size of eQVzz/h, for ⁹³Nb, which has spin 9/2 and Q = −320 mb (Stone, IAEA, INDC(NDS)-0833, 2021). A site's number counts its element's sites in the structure's order. None is given as a value, since a gradient at Nb didn't settle.", "The gradient at Nb1 didn't settle, since its Vzz of about +0.60 changes by 0.38 on a coarser mesh of k-points.", "At Nb2, Vzz = +0.59 to +0.65 along c (towards a neighbouring Nb) and η = 0, so ⁹³Nb has C_Q = 4.59 to 5.06 MHz and its highest NQR line at 0.765 to 0.843 MHz. A coarser mesh of k-points changes it by 20%.", "By Löwdin's projections, Nb2's d orbitals hold 4.41 electrons, and dxy + dx²−y² − (dxz + dyz)/2 − dz² is −0.01, with z along the axis of Vzz. These counts move charge from anions to cations, so they compare only between sites with like neighbours, and to about 0.03 electron. A positive imbalance makes Vzz more positive, but uneven p orbitals, which aren't counted, often outweigh it.", "Vzz at other sites: Ta1 +0.53 to +0.71, Ta2 +4.45 to +4.83, Mn −2.16. Vzz at Ta1 is unsure, since it changes much with the k-points.", "At another element's site that isn't called unsure, a coarser mesh of k-points may change the gradient by up to a quarter, or by 0.04 × 10²¹ V/m² where it is small.", "The remaining notes are on the crystal's structure and ground state.", "The magnetic order is undecided, since the lowest states are too close to rank with confidence."]}, "run_times": {"this_property": ["r²SCAN single point with electric field gradients, 2 runs (32 atoms, spin-polarised): 65 s (169 k-points) and 77 s (242 k-points) on 16 vCPUs (AMD EPYC).", "r²SCAN single point (32 atoms, 225 k-points, spin-polarised): 1.8 min on 16 vCPUs (AMD EPYC).", "Together these used 67 vCPU-minutes."]}}